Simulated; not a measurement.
{"formula": "AgHg2GaS4", "space_group": "I-42m", "property": "relaxed structure and formation energy", "method": {"name": "r²SCAN", "program": "dft", "known_error": "On compounds other than oxides and halides in our tests, it missed measured formation enthalpies by 0.06 eV per atom and volumes by 1.6% on average. Its competing phases and elements may have used one too. Put on one zero, their energies agreed within 0.13 meV per atom in nine of ten, but about one magnetic run in fifty ended in another state."}, "notes": ["A learned potential took the relaxation's first steps, and DFT finished it. No distortion of lower symmetry was looked for, except any that an order of spins or orbitals brings, so the crystal may be unstable against one.", "The values with spin–orbit coupling rest on a further run, with no atom moved. All the others leave it out.", "The hull is built from a list of measured and predicted phases of these elements, in the same method. Most of those were relaxed by a learned potential and then loosely by DFT, which in a few left the potential's cell as it was.", "In our tests the cohesive energies of 22 transition metals missed by 0.4 eV per atom on average, and a compound carries its elements' errors in proportion.", "Our list of phases has no other structure of this formula, so none was compared.", "r²SCAN puts Cu's and Ag's filled d levels too high, so such a compound's gap is typically 0.6 to 1.1 eV too narrow, and can close."], "caution": "Some of these results are doubtful; see the notes after them.", "values": {"formation_energy_eV_per_atom": -0.419, "energy_above_hull_meV_per_atom": 18, "cohesive_energy_eV_per_atom": 2.73, "band_gap_eV": 0.53, "gap_is_direct": true, "least_direct_gap_eV": 0.53, "density_g_per_cm3": 6.19, "volume_Å3_per_atom": 23.72, "magnetic_order": "none", "formation_energy_with_spin_orbit_eV_per_atom": -0.425, "band_gap_with_spin_orbit_eV": 0.52, "least_direct_gap_with_spin_orbit_eV": 0.52, "dimensions_of_bonding": 3, "is_polar": false, "nearest_neighbours_Å": {"Ga–S": 2.29, "Ag–S": 2.56, "Hg–S": 2.56}, "neighbours": {"Ag": "4 S at 2.56 Å [AgS₄ tetrahedron, angles 104 to 121°]", "Hg": "4 S at 2.56 Å [HgS₄ tetrahedron]", "Ga": "4 S at 2.29 Å [GaS₄ tetrahedron]", "S": "1 Ga at 2.29 Å, 2 Hg at 2.56 Å and 1 Ag at 2.56 Å"}, "lowest_mixture_of_other_formulas": [{"formula": "HgS", "space_group": "P3_221", "share_of_atoms": 0.5, "formation_energy_eV_per_atom": -0.24, "structure_is_from": "the Materials Project"}, {"formula": "AgGaS2", "space_group": "I-42d", "share_of_atoms": 0.5, "formation_energy_eV_per_atom": -0.634, "structure_is_from": "the Materials Project"}], "energy_above_that_mixture_meV_per_atom": 18}, "structure": {"cell": {"a": 5.841, "c": 11.124}, "sites": [["Ag", "2a", 0, 0, 0], ["Hg", "4d", 0, 0.5, 0.25], ["Ga", "2b", 0, 0, 0.5], ["S", "8i", 0.2304, 0.2304, 0.3856]], "relaxed_in": "r²SCAN", "before_relaxation": {"source": "a calculated one, made by putting other elements into a structure from the Materials Project or the Crystallography Open Database and relaxing it with the learned potential PET-OMat", "space_group": "I-42m", "cell": {"a": 5.841, "c": 11.483}, "sites": [["Ag", "2a", 0, 0, 0], ["Hg", "4d", 0, 0.5, 0.25], ["Ga", "2b", 0, 0, 0.5], ["S", "8i", 0.2318, 0.2318, 0.3861]]}}, "notes_on_the_results": {"notes": ["With a gap as narrow as this crystal's, r²SCAN can put the wrong valley lowest, as it does in Ge.", "Through its 4 S, Ag shares corners with 8 Hg and 4 Ga. Through its 4 S, Hg shares corners with 4 Ag, 4 Hg (Hg–S–Hg 107°) and 4 Ga. Through its 4 S, Ga shares corners with 4 Ag and 8 Hg.", "The formation energy is relative to fcc Ag, solid Hg, α-Ga and orthorhombic S₈.", "No moments survive from a start with parallel spins.", "The band gap is direct, at Γ."]}, "run_times": {"relaxation_and_ground_state": ["The learned potential PET-MAD, first guess at the structure, which DFT may not use (8 atoms): 10 s on 4 vCPUs (Intel Xeon).", "r²SCAN single point, 4 runs (8 atoms): from 5 s (75 k-points) to 16 s (256 k-points) on 4 vCPUs, summing to 50 s.", "r²SCAN relaxation (8 atoms, 5×5×5 k-mesh, 5 steps): 14 s on 16 vCPUs (Intel Xeon).", "r²SCAN single point with band energies, 4 runs (8 atoms, 147 k-points): from 7 s (bands at 15 k-points) to 13 s (bands at 70 k-points) on 4 vCPUs, summing to 40 s.", "r²SCAN+SOC single point with band energies (8 atoms, 75 k-points, bands at 9 k-points): 4 s on one H100 GPU.", "Together these used 10 vCPU-minutes and 4 s of an H100."]}}